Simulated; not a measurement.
{"formula": "TaW3Mo4", "space_group": "Immm", "property": "orbital make-up of the electronic states", "method": {"name": "r²SCAN, with Löwdin's projections of the states", "program": "our DFT code", "known_error": "In our tests on 61 crystals, our DFT code and VASP agreed within 0.05 eV on a centre and 1 point on a share nine times in ten, but another choice of orbitals often changes a share by 10 to 60% of itself, and typically moves a centre by 0.1 eV, or by 0.3 for an early metal's d and 0.7 for a metal's p."}, "notes": ["Our DFT code projects the states on free atoms' orbitals, made orthogonal by Löwdin's method, and our own script averages over energy, so counts and shares are approximate.", "A shell's centre is the mean energy of the middle 80% of its filled states, over all its element's atoms, and its marks are the means around their 10% and 90% points. Its count includes its share of the bonds, so a formally empty shell has one too.", "Energies are from the Fermi level, and states are counted down to −17 eV. A shell may have gaps between its marks, so its centre is a mean and needn't be a level. Weight in a distant band can pull a mark far out, and the centre too.", "Densities of states are of both spins, and are converged to about 5%, except beside narrow peaks and in dips. Those at the Fermi level are averaged over about 0.1 eV, so beside a steep edge they take in its tail.", "The rest of the states lies in shells that aren't named, such as most elements' outer s, or in no orbital, as between the atoms. Most metals' empty p shells aren't projected on, so their neighbours' counts and shares take in part of that weight.", "These states are calculated without spin–orbit coupling, which would split Ta 5d and W 5d."], "caution": "The crystal's structure or ground state is in some doubt; see the notes after the results.", "values": {"filled_shells": {"Ta 5d": {"electrons_per_atom": 3.9, "centre_eV": -2.64, "lower_mark_eV": -4.7, "upper_mark_eV": -1.0}, "W 5d": {"electrons_per_atom": 4.9, "centre_eV": -2.93, "lower_mark_eV": -4.9, "upper_mark_eV": -1.1}, "Mo 4d": {"electrons_per_atom": 5.2, "centre_eV": -2.86, "lower_mark_eV": -4.9, "upper_mark_eV": -1.1}}, "states_at_the_fermi_level_per_eV_per_atom": 0.43, "mean_states_per_eV_per_atom_in_ranges_from_the_fermi_level": {"−1.5 to 0 eV": 0.68, "−0.3 to 0 eV": 0.4, "0 to 0.3 eV": 0.47, "0 to 1.5 eV": 0.72}, "shares_at_the_fermi_level_percent": {"Mo 4d": 45, "W 5d": 29, "Ta 5d": 9, "the rest": 17}, "states_at_the_fermi_level_per_eV_per_atom_of_its_element": {"Ta 5d": 0.31, "W 5d": 0.33, "Mo 4d": 0.39}}, "structure": {"cell": {"a": 3.173, "b": 4.497, "c": 17.942}, "sites": [["Ta", "2a", 0, 0, 0], ["W", "2c", 0.5, 0.5, 0], ["W", "4i", 0, 0, 0.2496], ["Mo", "4j", 0.5, 0, 0.1274], ["Mo", "4j", 0.5, 0, 0.3746]], "relaxed_in": "r²SCAN", "starting_structure": "a calculated one from the Alexandria database"}, "ground_state": {"method": "r²SCAN", "program": "our DFT code", "energy_above_hull_meV_per_atom": 23, "magnetic_order": "none"}, "notes_on_the_results": {"notes": ["Within 1.5 eV of the Fermi level the density of states, per eV and atom and averaged over about 0.1 eV, is highest (1.47) at the lower end of that range. Within 1.5 eV of the Fermi level it is lowest (0.37) at −0.35 eV.", "The remaining notes are on the crystal's structure and ground state.", "Another structure of this formula, one from Alexandria in space group Pmmm, lies 21 meV per atom below the crystal."]}, "run_times": {"this_property": ["Our DFT code, r²SCAN single point with density of states (8 atoms, 11×11×11 k-mesh, 21×21×21 k-mesh for the density of states): 55 s on 16 vCPUs (AMD EPYC)."]}}